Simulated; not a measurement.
{"formula": "CsMgFe2I8", "space_group": "P1", "property": "altermagnetism and spin splitting", "method": {"name": "r²SCAN+U+rVV10 (U = 2.5 eV on Fe)", "program": "dft", "known_error": "Its classing of a given order agreed with a second analysis for all 137 antiferromagnets in our tests, so it is as sure as the calculated order and structure."}, "notes": ["The values leave out spin–orbit coupling.", "The remaining notes are on the crystal's structure and ground state.", "In our tests on five chlorides and bromides, the gap in r²SCAN with a U was up to 1.5 eV too narrow.", "With spin–orbit coupling a gap in r²SCAN+U+rVV10 is usually too narrow, so it needn't be nearer the real one than the gap without.", "r²SCAN+U+rVV10 can choose the wrong magnetic order, or give one to a crystal that really has none.", "With a U, an order of the d orbitals can distort a crystal far more than it really does."], "caution": "The crystal's structure or ground state is in some doubt; see the notes after the results.", "values": {"is_altermagnet": false, "largest_spin_moment_within_a_sphere_μB": 3.81}, "structure": {"cell": {"a": 7.23, "b": 7.24, "c": 11.053, "alpha": 89.95, "beta": 71.25, "gamma": 60.18}, "sites": [["Cs", "1a", 0, 0, 0], ["Mg", "1a", 0.9851, 0.5068, 0.5292], ["Fe", "1a", 0.4894, 0.7553, 0.2675], ["Fe", "1a", 0.5023, 0.2459, 0.7549], ["I", "1a", 0.0996, 0.7789, 0.3418], ["I", "1a", 0.2112, 0.5738, 0.673], ["I", "1a", 0.3237, 0.3378, 0.0077], ["I", "1a", 0.4406, 0.1205, 0.3414], ["I", "1a", 0.5503, 0.8747, 0.6709], ["I", "1a", 0.6501, 0.6758, 0.0209], ["I", "1a", 0.782, 0.4381, 0.341], ["I", "1a", 0.9069, 0.2149, 0.6738]], "relaxed_in": "r²SCAN+U+rVV10 (U = 2.5 eV on Fe)", "starting_structure": "a calculated one from the Alexandria database"}, "ground_state": {"method": "r²SCAN+U+rVV10", "program": "dft", "energy_above_hull_meV_per_atom": 68, "magnetic_order": "antiferromagnetic"}, "notes_on_the_results": {"notes": ["In the calculated order, spins are parallel out to 6.51 Å, and opposed in all of the Fe1–Fe2 pairs at 6.53 Å and in all at 6.68 Å. An element's sites are numbered as they come in the structure. The real crystal's pattern can be another.", "It isn't an altermagnet, since a translation takes one spin's atoms to the other's, which makes the two spins' bands the same at every k-point. None of the orders that were searched is one.", "The remaining notes are on the crystal's structure and ground state.", "The crystal's relaxation began in space group R-3 with 12 atoms in the primitive cell, and didn't keep that symmetry.", "The ground state's band edges weren't searched for again with spin–orbit coupling, so its gap with that may be too wide."]}}